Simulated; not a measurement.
{"formula": "LaVN3", "space_group": "P1", "property": "effective masses", "method": {"name": "r²SCAN without spin–orbit coupling or phonons, as the bare bands' conductivity masses, averaged over each edge's carriers at 300 K", "program": "The DFT code and BoltzTraP2 26.3.1", "known_error": "We have no test on bands as narrow as its holes', whose masses depend strongly on the functional, and whose real carriers often hop as small polarons, while in our tests the electrons' masses of 12 semiconductors were 8% off HSE06's."}, "notes": ["A carrier's mass is the harmonic mean over directions.", "The distance to the next band is the least at one k-point, among the states within 0.1 eV of the edge.", "Coordinates of k are in the reciprocal axes of the conventional cell.", "The remaining notes are on the crystal's structure and ground state.", "The gap in r²SCAN is typically 20 to 30% too narrow, by our tests."], "caution": "Some of these results are doubtful; see the notes after them.", "structure": {"cell": {"a": 3.886, "b": 5.56, "c": 7.179, "alpha": 69.41, "beta": 84.16, "gamma": 89.3}, "sites": [["La", "1a", 0, 0, 0], ["La", "1a", 0.3984, 0.6735, 0.5982], ["V", "1a", 0.5015, 0.4671, 0.0692], ["V", "1a", 0.8787, 0.1902, 0.4084], ["N", "1a", 0.1456, 0.2172, 0.6044], ["N", "1a", 0.4471, 0.2218, 0.495], ["N", "1a", 0.5132, 0.7759, 0.9066], ["N", "1a", 0.5174, 0.3007, 0.9111], ["N", "1a", 0.9206, 0.8749, 0.3935], ["N", "1a", 0.9738, 0.4281, 0.1539]], "relaxed_in": "r²SCAN", "starting_structure": "a calculated one from the Alexandria database"}, "values": {"electron_mass_mₑ": 1.9, "electron_masses_by_direction_mₑ": {"at 28° from [110]": 1.3, "at 8° from c": 1.9, "at 24° from [1−10]": 4.0}, "electron_density_of_states_mass_mₑ": 2.9, "effective_density_of_conduction_states_at_300_K_per_cm3": 1.2e+20, "conduction_bottom_at": "near k = (0.41, −0.46, 0.01)", "distance_to_the_next_conduction_band_eV": 0.11, "hole_mass_mₑ": 3.0, "hole_masses_by_direction_mₑ": {"at 6° from b": 2.0, "at 14° from [101]": 3.4, "at 19° from the normal to the bc plane": 5.2}, "hole_density_of_states_mass_mₑ": 4.7, "effective_density_of_valence_states_at_300_K_per_cm3": 2.6e+20, "valence_top_at": "near k = (0.26, 0.41, 0.36)", "distance_to_the_next_valence_band_eV": 0.58}, "ground_state": {"method": "r²SCAN", "program": "dft", "energy_above_hull_meV_per_atom": 80, "magnetic_order": "none"}, "notes_on_the_results": {"notes": ["HSE06 puts the conduction bottom at zone-boundary point k = (0.5, −0.5, 0), so the electrons' masses may differ from these.", "The remaining notes are on the crystal's structure and ground state.", "Another structure of this formula, one from the Materials Project in space group P1 too but with its atoms arranged differently, lies 28 meV per atom below the crystal."]}, "run_times": {"this_property": ["r²SCAN single point with band energies, 5 runs (10 atoms, 60 k-points): from 9 s (bands at 262 k-points) to 17 s (bands at 320 k-points) on 16 vCPUs (AMD EPYC), summing to 61 s.", "r²SCAN single point with band energies (10 atoms, 60 k-points, bands at 2 k-points): 10 s on 4 vCPUs (AMD EPYC).", "BoltzTraP2, band interpolation and Boltzmann transport (10 atoms, 3 bands, 717 irreducible k-points): 18 s on 4 vCPUs (AMD EPYC).", "Together these used 18 vCPU-minutes."]}}